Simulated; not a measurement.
{"formula": "Cu2NbGe", "space_group": "P4/mmm", "property": "orbital make-up of the electronic states", "method": {"name": "r²SCAN, with Löwdin's projections of the states", "program": "our DFT code", "known_error": "In our tests on 61 crystals, our DFT code and VASP agreed within 0.05 eV on a centre and 1 point on a share nine times in ten, but another choice of orbitals often changes a share by 10 to 60% of itself, and typically moves a centre by 0.1 eV, or by 0.3 for an early metal's d and 0.7 for a metal's p."}, "notes": ["Our DFT code projects the states on free atoms' orbitals, made orthogonal by Löwdin's method, and our own script averages over energy, so counts and shares are approximate.", "A shell's centre is the mean energy of the middle 80% of its filled states, over all its element's atoms, and its marks are the means around their 10% and 90% points. Its count includes its share of the bonds, so a formally empty shell has one too.", "Energies are from the Fermi level, and states are counted down to −12 eV, or −17 for Nb 4d, Ge 4s and Ge 4p. A shell may have gaps between its marks, so its centre is a mean and needn't be a level. Weight in a distant band can pull a mark far out, and the centre too.", "Densities of states are of both spins, and are converged to about 5%, except beside narrow peaks and in dips. Those at the Fermi level are averaged over about 0.1 eV, so beside a steep edge they take in its tail.", "The rest of the states lies in shells that aren't named, such as most elements' outer s, or in no orbital, as between the atoms. Most metals' empty p shells aren't projected on, so their neighbours' counts and shares take in part of that weight."], "values": {"filled_shells": {"Cu 3d": {"electrons_per_atom": 9.7, "centre_eV": -3.17, "lower_mark_eV": -4.3, "upper_mark_eV": -1.9}, "Nb 4d": {"electrons_per_atom": 4.6, "centre_eV": -2.67, "lower_mark_eV": -6.3, "upper_mark_eV": -0.5}, "Ge 4s": {"electrons_per_atom": 1.4, "centre_eV": -9.49, "lower_mark_eV": -10.9, "upper_mark_eV": -4.0}, "Ge 4p": {"electrons_per_atom": 3.0, "centre_eV": -4.06, "lower_mark_eV": -6.4, "upper_mark_eV": -1.4}}, "states_at_the_fermi_level_per_eV_per_atom": 0.38, "mean_states_per_eV_per_atom_in_ranges_from_the_fermi_level": {"−1.5 to 0 eV": 0.61, "−0.3 to 0 eV": 0.35, "0 to 0.3 eV": 0.41, "0 to 1.5 eV": 0.38}, "shares_at_the_fermi_level_percent": {"Nb 4d": 66, "Cu 3d": 17, "Ge 4p": 5, "the rest": 11}, "states_at_the_fermi_level_per_eV_per_atom_of_its_element": {"Cu 3d": 0.13, "Nb 4d": 1.0, "Ge 4s": 0.001, "Ge 4p": 0.08}}, "structure": {"cell": {"a": 3.743, "c": 4.012}, "sites": [["Cu", "2e", 0, 0.5, 0.5], ["Nb", "1a", 0, 0, 0], ["Ge", "1c", 0.5, 0.5, 0]], "relaxed_in": "r²SCAN", "starting_structure": "a calculated one from the Alexandria database"}, "ground_state": {"method": "r²SCAN", "program": "our DFT code", "energy_above_hull_meV_per_atom": 124, "magnetic_order": "none"}, "notes_on_the_results": {"notes": ["Within 1.5 eV of the Fermi level the density of states, per eV and atom and averaged over about 0.1 eV, is highest (1.11) at the lower end of that range. Within 1.5 eV of the Fermi level it is lowest (0.25) at +0.65 eV."]}, "run_times": {"this_property": ["Our DFT code, r²SCAN single point with density of states (4 atoms, 900 k-points, 5,184-point k-mesh for the density of states): 26 s on 4 vCPUs (Intel Xeon)."]}}